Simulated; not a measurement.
{"formula": "Ba2RhAuGa", "space_group": "P4/nmm", "property": "relaxed structure and formation energy", "method": {"name": "r²SCAN", "program": "dft", "known_error": "On alloys and other crystals with few anions or none in our tests, it missed measured formation enthalpies by 0.05 eV per atom and volumes by 1.5% on average. Its competing phases and elements may have used any of our builds. Put on one zero, their energies agreed within 0.13 meV per atom in nine of ten, but about one magnetic run in fifty ended in another state."}, "notes": ["A learned potential took the relaxation's first steps, and DFT finished it. No distortion of lower symmetry was looked for, except any that an order of spins or orbitals brings, so the crystal may be unstable against one.", "The values with spin–orbit coupling rest on a further run, with no atom moved. All the others leave it out.", "The hull is built from a list of measured and predicted phases of these elements, in the same method. Most of those were relaxed by a learned potential and then loosely by DFT, which in a few left the potential's cell as it was.", "In our tests the cohesive energies of 22 transition metals missed by 0.4 eV per atom on average, and a compound carries its elements' errors in proportion.", "The states at the Fermi level are averaged over about 0.1 eV.", "A label such as Ba1 counts that element's sites, in the structure's order.", "The formation energy is relative to bcc Ba, fcc Rh, fcc Au and α-Ga.", "Our list of phases has no other structure of this formula, so none was compared."], "values": {"formation_energy_eV_per_atom": -0.681, "energy_above_hull_meV_per_atom": 26, "cohesive_energy_eV_per_atom": 3.84, "band_gap_eV": 0.0, "states_at_fermi_level_per_eV_per_atom": 0.45, "unenhanced_sommerfeld_coefficient_mJ_per_K2_per_mol_of_atoms": 1.06, "density_g_per_cm3": 6.84, "volume_Å3_per_atom": 31.27, "magnetic_order": "none", "formation_energy_with_spin_orbit_eV_per_atom": -0.676, "band_gap_with_spin_orbit_eV": 0.0, "states_at_fermi_level_with_spin_orbit_per_eV_per_atom": 0.47, "dimensions_of_bonding": 3, "is_polar": false, "nearest_neighbours_Å": {"Rh–Ga": 2.52, "Ba–Au": 3.22, "Ba–Rh": 3.36}, "neighbours": {"Ba1": "4 Rh at 3.36 Å, 1 Au at 3.38 Å and 5 Ga (4 at 3.50 and 1 at 3.55 Å)", "Ba2": "5 Au (4 at 3.22 and 1 at 3.31 Å) [square pyramid]", "Rh": "4 Ga at 2.52 Å, 4 Rh at 3.22 Å and 4 Ba at 3.36 Å", "Au": "6 Ba (4 at 3.22, 1 at 3.31 and 1 at 3.38 Å) [octahedron]", "Ga": "4 Rh at 2.52 Å and 5 Ba (4 at 3.50 and 1 at 3.55 Å)"}, "shortest_distances_of_other_pairs_Å": {"Ga–Ga": 3.87}, "lowest_mixture_of_other_formulas": [{"formula": "BaRhGa", "space_group": "P4/nmm", "share_of_atoms": 0.6, "formation_energy_eV_per_atom": -0.653, "structure_is_from": "OQMD"}, {"formula": "BaAu", "space_group": "Pnma", "share_of_atoms": 0.4, "formation_energy_eV_per_atom": -0.789, "structure_is_from": "the Materials Project"}], "energy_above_that_mixture_meV_per_atom": 26}, "structure": {"origin_choice": 2, "cell": {"a": 4.549, "c": 15.11}, "sites": [["Ba", "2c", 0.25, 0.25, 0.1635], ["Ba", "2c", 0.25, 0.25, 0.6064], ["Rh", "2a", 0.75, 0.25, 0], ["Au", "2c", 0.25, 0.25, 0.3875], ["Ga", "2c", 0.25, 0.25, 0.9285]], "relaxed_in": "r²SCAN", "before_relaxation": {"source": "a calculated one from the Alexandria database", "space_group": "P4/nmm", "origin_choice": 2, "cell": {"a": 4.601, "c": 15.137}, "sites": [["Ba", "2c", 0.25, 0.25, 0.1644], ["Ba", "2c", 0.25, 0.25, 0.6057], ["Rh", "2a", 0.75, 0.25, 0], ["Au", "2c", 0.25, 0.25, 0.3865], ["Ga", "2c", 0.25, 0.25, 0.9275]]}}, "notes_on_the_results": {"notes": ["No lower state came from starting with parallel spins."]}, "run_times": {"relaxation_and_ground_state": ["The learned potential PET-MAD, first guess at the structure, which DFT may not use (10 atoms): 14 s on 4 vCPUs (AMD EPYC).", "r²SCAN single point, 5 runs (10 atoms): from 12 s (128 k-points, light settings) to 27 s (32 k-points, spin-polarised) on 4 vCPUs (AMD EPYC), summing to 1.7 min.", "r²SCAN relaxation (10 atoms, 128 k-points, 5 steps): 11 s on 16 vCPUs (AMD EPYC).", "r²SCAN single point with band energies (10 atoms, 144 k-points, bands at 85 k-points): 16 s on 16 vCPUs (AMD EPYC).", "r²SCAN single point with density of states (10 atoms, 98 k-points, 784-point k-mesh for the density of states): 13 s on 16 vCPUs (AMD EPYC).", "r²SCAN+SOC single point with density of states (10 atoms, 98 k-points, 784-point k-mesh for the density of states): 35 s on 16 vCPUs (AMD EPYC).", "Together these used 28 vCPU-minutes."]}}